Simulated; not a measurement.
{"formula": "TaNi4Au", "space_group": "F-43m", "property": "orbital make-up of the electronic states", "method": {"name": "r²SCAN, with Löwdin's projections of the states", "program": "our DFT code", "known_error": "In our tests on 61 crystals, our DFT code and VASP agreed within 0.05 eV on a centre and 1 point on a share nine times in ten, but another choice of orbitals often changes a share by 10 to 60% of itself, and typically moves a centre by 0.1 eV, or by 0.3 for an early metal's d and 0.7 for a metal's p."}, "notes": ["Our DFT code projects the states on free atoms' orbitals, made orthogonal by Löwdin's method, and our own script averages over energy, so counts and shares are approximate.", "A shell's centre is the mean energy of the middle 80% of its filled states, over all its element's atoms, and its marks are the means around their 10% and 90% points. Its count includes its share of the bonds, so a formally empty shell has one too.", "Energies are from the Fermi level, and states are counted down to −12 eV, or −17 for Ta 5d. A shell may have gaps between its marks, so its centre is a mean and needn't be a level. Weight in a distant band can pull a mark far out, and the centre too.", "Densities of states are of both spins, and are converged to about 5%, except beside narrow peaks and in dips. Those at the Fermi level are averaged over about 0.1 eV, so beside a steep edge they take in its tail.", "The rest of the states lies in shells that aren't named, such as most elements' outer s, or in no orbital, as between the atoms. Most metals' empty p shells aren't projected on, so their neighbours' counts and shares take in part of that weight.", "These states are calculated without spin–orbit coupling, which would split Au 5d and Ta 5d."], "structure": {"cell": {"a": 6.669}, "sites": [["Ta", "4a", 0, 0, 0], ["Ni", "16e", 0.6251, 0.6251, 0.6251], ["Au", "4c", 0.25, 0.25, 0.25]], "relaxed_in": "r²SCAN", "starting_structure": "a calculated one from the Alexandria database"}, "values": {"filled_shells": {"Ta 5d": {"electrons_per_atom": 4.1, "centre_eV": -3.32, "lower_mark_eV": -6.4, "upper_mark_eV": -1.1}, "Ni 3d": {"electrons_per_atom": 8.9, "centre_eV": -2.2, "lower_mark_eV": -4.1, "upper_mark_eV": -0.8}, "Au 5d": {"electrons_per_atom": 9.6, "centre_eV": -5.62, "lower_mark_eV": -6.6, "upper_mark_eV": -2.6}}, "states_at_the_fermi_level_per_eV_per_atom": 0.66, "mean_states_per_eV_per_atom_in_ranges_from_the_fermi_level": {"−1.5 to 0 eV": 1.56, "−0.3 to 0 eV": 0.67, "0 to 0.3 eV": 0.72, "0 to 1.5 eV": 0.55}, "shares_at_the_fermi_level_percent": {"Ni 3d": 74, "Ta 5d": 11, "Au 5d": 2, "the rest": 13}, "states_at_the_fermi_level_per_eV_per_atom_of_its_element": {"Ta 5d": 0.44, "Ni 3d": 0.74, "Au 5d": 0.075}}, "ground_state": {"method": "r²SCAN", "program": "our DFT code", "energy_above_hull_meV_per_atom": 0, "magnetic_order": "none"}, "notes_on_the_results": {"notes": ["Within 1.5 eV of the Fermi level the density of states, per eV and atom and averaged over about 0.1 eV, is highest (3.14) at −1.20 eV. It stays above half of that from −1.38 to −0.78 eV. Within 1.5 eV of the Fermi level it is lowest (0.22) at +1.15 eV."]}, "run_times": {"this_property": ["Our DFT code, r²SCAN single point with density of states (6 atoms, 9×9×9 k-mesh, 17×17×17 k-mesh for the density of states): 30 s on 4 vCPUs (AMD EPYC)."]}}